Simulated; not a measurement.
{"formula": "La6Rh3Zn", "space_group": "P2_1/m", "property": "Bader charges", "method": {"name": "r²SCAN, with Bader's analysis of the density", "program": "our DFT code", "known_error": "In our tests on over 100 crystals, our DFT code's and VASP's mean charges of an element differed by 0.01 e in the median, and by about 0.3 e at most, in perchlorates, where our DFT code's match a calculation with all the electrons."}, "notes": ["Sites are numbered by element in the order of the structure's list, and are given only where an element's atoms differ by 0.05 e or more.", "A Bader charge is not an oxidation state: in a salt it's usually smaller, and in an alloy it also counts how the atoms share the space.", "Our own script averages the atoms' charges, and gives any maximum of the density on a bond between two like atoms of a non-metal or metalloid to those atoms.", "Electrons between the atoms, as in an electride, count as an atom's unless the density has a maximum there."], "values": {"mean_charges_e": {"La": 1.16, "Rh": -1.86, "Zn": -1.37}, "charges_of_unlike_sites_e": {"La1": 1.09, "La2": 1.23, "La3": 1.16, "La4": 1.16, "La5": 1.14, "La6": 1.17, "Rh1": -1.84, "Rh2": -1.82, "Rh3": -1.92}, "mean_basin_volumes_Å3": {"La": 27.5, "Rh": 32.9, "Zn": 34.6}}, "structure": {"cell": {"a": 12.245, "b": 4.195, "c": 12.367, "beta": 110.01}, "sites": [["La", "2e", 0.0423, 0.25, 0.3967], ["La", "2e", 0.1057, 0.25, 0.9417], ["La", "2e", 0.3702, 0.25, 0.5412], ["La", "2e", 0.5717, 0.25, 0.9086], ["La", "2e", 0.7169, 0.25, 0.2399], ["La", "2e", 0.7805, 0.25, 0.7408], ["Rh", "2e", 0.0535, 0.25, 0.1651], ["Rh", "2e", 0.3409, 0.25, 0.9194], ["Rh", "2e", 0.8047, 0.25, 0.5031], ["Zn", "2e", 0.4476, 0.25, 0.2991]], "relaxed_in": "r²SCAN", "starting_structure": "a calculated one from the Alexandria database"}, "ground_state": {"method": "r²SCAN", "program": "our DFT code", "energy_above_hull_meV_per_atom": 41, "magnetic_order": "none"}, "run_times": {"this_property": ["Our DFT code, r²SCAN single point with Bader charges (20 atoms, 144 k-points): 68 s on 16 vCPUs (Intel Xeon)."]}}